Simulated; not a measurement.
{"formula": "RbGePo3", "space_group": "P-1", "property": "Bader charges", "method": {"name": "r²SCAN+rVV10, with Bader's analysis of the density", "program": "our DFT code", "known_error": "In our tests on over 100 crystals, our DFT code's and VASP's mean charges of an element differed by 0.01 e in the median, and by about 0.3 e at most, in perchlorates, where our DFT code's match a calculation with all the electrons."}, "notes": ["Sites are numbered by element in the order of the structure's list, and are given only where an element's atoms differ by 0.05 e or more.", "A Bader charge is not an oxidation state: in a salt it's usually smaller, and in an alloy it also counts how the atoms share the space.", "Our own script averages the atoms' charges, and gives any maximum of the density on a bond between two like atoms of a non-metal or metalloid to those atoms.", "The values leave out spin–orbit coupling.", "The remaining notes are on the crystal's structure and ground state.", "Nearly all the compounds of Po from which the hull is built are copies of like elements' compounds, so a missing competing phase is likelier than usual.", "The ground state's two gaps alone don't show whether spin–orbit coupling has inverted the bands.", "Without spin–orbit coupling, the gap in r²SCAN+rVV10 of a compound of Pb, Bi or Po can be far wider than the real one, as it is in PbTe and Bi₂Te₃."], "structure": {"cell": {"a": 7.531, "b": 7.831, "c": 8.232, "alpha": 106.29, "beta": 115.24, "gamma": 102.29}, "sites": [["Rb", "2i", 0.2217, 0.22, 0.3054], ["Ge", "2i", 0.144, 0.4374, 0.8772], ["Po", "2i", 0.2299, 0.6333, 0.6776], ["Po", "2i", 0.2789, 0.7184, 0.2395], ["Po", "2i", 0.2902, 0.1549, 0.8593]], "relaxed_in": "r²SCAN+rVV10", "starting_structure": "a guess, made by putting other elements into another crystal's structure, with its cell estimated from like compounds, by learned potentials and a fit to DFT's volumes"}, "values": {"mean_charges_e": {"Rb": 0.78, "Ge": 0.2, "Po": -0.33}, "charges_of_unlike_sites_e": {"Po1": -0.24, "Po2": -0.32, "Po3": -0.42}, "mean_basin_volumes_Å3": {"Rb": 30.3, "Ge": 22.5, "Po": 47.3}}, "ground_state": {"method": "r²SCAN+rVV10", "program": "our DFT code", "energy_above_hull_meV_per_atom": 48, "magnetic_order": "none"}, "run_times": {"this_property": ["Our DFT code, r²SCAN+rVV10 single point with Bader charges (10 atoms, 120 k-points): 15 s on 16 vCPUs (AMD EPYC)."]}}